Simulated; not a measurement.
{"material": "amorphous SiO₂/largely crystalline HfO₂ with an oxide layer of 50% Mo and 50% Tm", "family": "dipole layers between amorphous silica and largely crystalline hafnia", "design": {"dopant": "Mo", "codopant": "Tm", "share": 50}, "added_cations_1e14_per_cm2": {"Mo": 3.63, "Tm": 3.63}, "method": "Learned potentials made this structure. NEP89 quenched the two films, and PET-MAD relaxed them, and then, with every mass set to 25 u, melted the middle of the stack at 5000 K, held it at 3200 K for 4.5 ps, cooled it to 1400 K in 9 ps and then to 100 K, and relaxed it. r²SCAN in our DFT code at 500 eV (PAW, Γ point, dipole correction) then relaxed it for up to 12 steps, towards 0.12 eV/Å. Atoms tagged 0 stayed where the potentials put them, and those tagged 2 moved as one body. The undoped stacks' and crystalline oxides' values were calculated beforehand in our DFT code, with the same PAW files. A threshold shift is the vacuum step of a blank, which is the same stack with a layer of HfO₂, less this stack's. The learned potential is poor for open 4f shells, so it melted Lu in place of Tm, and only the DFT relaxation tells the two apart. There Tm is trivalent, with its 4f electrons held in the core, so their levels are left out of the gap.", "check_against_measurements": "This method missed its check: for six elements, differences between mean shifts were 0.32 V off, where 0.25 was allowed and predicting no change gives 0.44. That supports a large change's direction, and not its size. The other quantities are unchecked. No measured shift was compared for Mo. No measured shift was compared for Tm.", "limits": "There is no silicon channel, gate metal or fixed charge, and the layer was put at the interface by hand. The potentials have no explicit long-range electrostatics. PET-MAD's energies favour large dipoles more than r²SCAN's do, so it probably exaggerates differences between layers. The slab's free faces can set its gap. The melt's height is fixed by an assumed volume for each oxide, which the added thickness mostly repeats.", "note": "This is one small glass. Its step scatters from glass to glass by 0.6 to 1.2 V, depending on the layer, so only the mean of many is a prediction. A state's shares are as our DFT code divides it among the atoms, and another division would give other shares.", "caution": "Some of these results are doubtful; see the notes after them.", "zero_of_the_shifts": "The blank only adds HfO₂ to HfO₂, which should shift nothing, yet its vacuum step lies 0.26 ± 0.05 V from that of the stack with no layer, for an unknown cause. So the zero of these shifts is unsure by about that much, and those from the blank were mostly more negative than the measured ones. This layer's mean shift is negative from the blank and positive from the stack with no layer, so the calculation doesn't show which way it moves a threshold.", "threshold_shift_of_all_cells_V": {"mean": -0.023, "standard_error": 0.073, "cells": 126, "mean_from_the_stack_with_no_layer": 0.239}, "r2SCAN": {"vacuum_step_hafnia_less_silica_eV": -1.188, "slab_gap_eV": 3.127, "highest_filled_state_shares": {"Si": 0.0, "O": 0.95, "Hf": 0.03, "Mo": 0.01, "Tm": 0.01}, "lowest_empty_state_shares": {"Si": 0.01, "O": 0.42, "Hf": 0.0, "Mo": 0.55, "Tm": 0.03}, "threshold_shift_V": -0.079, "largest_force_left_eV_per_angstrom": 0.083, "dopants": {"Mo": {"effective_coordination_number": 3.89, "oxygen_bond_angstrom": 1.772, "share_of_its_oxygens_on_Si": 0.06, "share_of_its_oxygens_on_Hf": 0.35}, "Tm": {"effective_coordination_number": 5.52, "oxygen_bond_angstrom": 2.226, "share_of_its_oxygens_on_Si": 0.24, "share_of_its_oxygens_on_Hf": 0.38}}, "Si_O_Si_bridges": 47, "oxygens_on_one_Si": 3, "O_O_bonds": 0}, "structure_from_the_learned_potentials": {"cell_angstrom": [10.5, 10.5, 30.0], "elements": "Si O Si O O O O O O Si O O Si O O O Si O O O Si O O O Si O O O O O Si O Si Si Si Si Si Si O O O O O Si Si O O O Si O O Si O Si Si O O Si O Si O O O O Si O O O O O Si O O O O Hf O O O O Hf O O Hf O Hf Hf O O O O O Hf O Hf O Hf O Hf Hf Hf O Hf O Hf O Hf O Hf O O Hf O O Hf O Hf O O O O O O Hf Hf Hf Hf O O O O Hf O O O O O O O O O Hf O O O O O Mo O O O Tm O Tm O Mo O O O O Tm O O Mo Mo O Tm O O O", "tags": "11010110011110111000000011111010111100011100100100101001100110111001000112222112122212121111211211121212221122211211221112111221122222221111221211111111111111111111111111", "positions_angstrom": [[10.271, 6.928, 11.12], [6.233, 0.487, 14.528], [9.562, 9.841, 6.567], [8.158, 0.729, 12.587], [8.583, 8.67, 5.959], [9.195, 4.219, 10.767], [0.586, 8.198, 11.692], [3.155, 3.699, 8.122], [9.185, 4.072, 5.862], [3.599, 6.748, 10.989], [1.938, 10.116, 10.253], [9.939, 10.458, 10.847], [7.862, 7.578, 9.661], [2.905, 9.26, 7.855], [4.586, 9.59, 9.869], [5.909, 3.214, 10.176], [3.034, 9.231, 9.469], [1.441, 1.63, 7.558], [7.373, 2.01, 6.042], [2.531, 6.176, 7.572], [7.741, 3.559, 6.493], [5.068, 5.57, 7.852], [2.299, 7.861, 5.631], [6.284, 1.317, 8.313], [0.821, 9.806, 11.434], [1.171, 3.148, 9.851], [9.483, 7.525, 9.788], [4.264, 3.957, 12.282], [5.716, 10.051, 12.218], [8.574, 0.166, 7.584], [5.598, 8.987, 11.001], [7.752, 3.458, 8.149], [2.914, 4.625, 12.902], [7.016, 2.471, 9.232], [5.742, 3.518, 11.777], [6.591, 0.72, 12.926], [7.122, 0.737, 7.057], [2.515, 6.272, 5.954], [0.587, 4.054, 7.577], [2.745, 7.747, 10.068], [5.982, 2.152, 12.582], [3.717, 5.462, 10.01], [2.121, 0.061, 5.654], [1.067, 1.28, 5.989], [8.101, 5.291, 11.298], [4.037, 5.784, 5.477], [10.129, 0.573, 5.654], [4.934, 7.561, 11.459], [3.575, 5.255, 8.406], [0.416, 9.106, 7.079], [6.91, 4.593, 12.166], [7.108, 8.424, 6.658], [9.008, 6.42, 12.079], [5.492, 5.781, 6.291], [1.964, 9.177, 6.529], [7.13, 8.698, 10.596], [7.352, 6.085, 10.079], [1.657, 3.068, 8.294], [7.347, 8.009, 8.217], [0.341, 3.905, 11.065], [0.704, 5.6, 10.903], [6.373, 9.893, 6.498], [3.035, 6.211, 12.44], [1.577, 3.793, 12.414], [9.116, 1.247, 11.351], [0.985, 2.749, 5.28], [1.237, 5.369, 5.406], [8.114, 1.769, 10.196], [6.233, 7.219, 6.025], [6.572, 4.59, 5.965], [0.334, 4.105, 5.977], [2.263, 10.243, 19.144], [8.375, 0.952, 17.097], [2.314, 8.218, 22.9], [0.551, 3.284, 24.715], [4.063, 7.104, 23.187], [5.808, 5.698, 22.701], [0.591, 9.824, 20.916], [8.952, 7.804, 18.844], [7.567, 0.478, 24.652], [5.898, 8.712, 20.52], [4.059, 3.288, 24.713], [0.557, 0.476, 24.658], [4.056, 1.853, 23.188], [9.33, 2.283, 19.288], [0.563, 7.101, 23.193], [9.287, 3.687, 20.681], [7.555, 3.287, 24.711], [7.604, 7.388, 21.027], [5.776, 6.2, 14.743], [0.614, 4.63, 20.842], [4.346, 9.95, 20.434], [9.305, 4.437, 24.288], [5.735, 7.198, 19.073], [5.748, 3.367, 20.732], [2.301, 0.441, 22.703], [9.297, 8.855, 20.73], [1.457, 7.167, 14.692], [7.662, 1.014, 19.482], [2.305, 4.436, 24.288], [2.498, 8.967, 20.678], [5.807, 2.969, 22.893], [0.57, 6.151, 19.431], [4.055, 5.728, 24.654], [0.553, 1.851, 23.186], [4.069, 8.536, 24.715], [7.608, 6.236, 19.257], [9.34, 5.159, 19.2], [5.808, 4.438, 24.282], [7.562, 8.537, 24.713], [5.813, 8.221, 22.891], [3.839, 6.3, 18.981], [0.662, 2.176, 21.086], [9.306, 5.697, 22.707], [2.342, 3.55, 20.541], [3.386, 1.11, 14.244], [9.316, 9.689, 24.284], [9.316, 8.219, 22.9], [3.989, 2.262, 21.072], [7.144, 8.244, 16.263], [7.578, 2.241, 21.141], [0.568, 8.534, 24.72], [2.244, 2.32, 19.007], [8.326, 9.438, 17.449], [0.638, 0.884, 19.487], [7.558, 1.853, 23.182], [5.816, 9.686, 24.283], [2.121, 4.912, 18.869], [4.09, 7.5, 21.05], [5.81, 0.444, 22.701], [7.554, 5.73, 24.66], [7.563, 7.104, 23.187], [4.059, 0.478, 24.656], [2.304, 2.965, 22.903], [9.311, 0.444, 22.697], [2.299, 5.693, 22.705], [2.245, 7.502, 19.282], [6.68, 9.829, 18.623], [5.932, 2.116, 19.169], [0.591, 6.345, 17.24], [0.557, 5.726, 24.665], [2.314, 9.687, 24.288], [7.31, 4.639, 20.456], [9.305, 2.971, 22.895], [4.172, 8.929, 14.877], [7.112, 5.582, 17.345], [9.844, 8.879, 16.146], [0.808, 7.831, 16.18], [3.594, 6.021, 16.976], [0.289, 7.331, 21.033], [4.287, 4.648, 20.105], [3.986, 0.995, 18.974], [10.045, 3.68, 16.92], [1.144, 1.865, 13.636], [0.514, 0.87, 17.402], [4.498, 0.14, 15.133], [2.107, 8.742, 16.767], [1.386, 2.582, 15.67], [2.882, 4.747, 14.528], [8.647, 6.156, 15.029], [3.696, 6.761, 14.969], [9.367, 10.229, 19.14], [7.536, 9.959, 20.923], [10.011, 1.986, 16.447], [7.179, 6.501, 15.79], [1.251, 10.492, 12.802], [1.788, 4.419, 16.607], [9.744, 1.636, 14.737], [10.223, 2.365, 11.877], [4.36, 0.579, 16.828]]}, "structure_after_r2SCAN": {"cell_angstrom": [10.5, 10.5, 30.0], "elements": "Si O Si O O O O O O Si O O Si O O O Si O O O Si O O O Si O O O O O Si O Si Si Si Si Si Si O O O O O Si Si O O O Si O O Si O Si Si O O Si O Si O O O O Si O O O O O Si O O O O Hf O O O O Hf O O Hf O Hf Hf O O O O O Hf O Hf O Hf O Hf Hf Hf O Hf O Hf O Hf O Hf O O Hf O O Hf O Hf O O O O O O Hf Hf Hf Hf O O O O Hf O O O O O O O O O Hf O O O O O Mo O O O Tm O Tm O Mo O O O O Tm O O Mo Mo O Tm O O O", "tags": "11010110011110111000000011111010111100011100100100101001100110111001000112222112122212121111211211121212221122211211221112111221122222221111221211111111111111111111111111", "positions_angstrom": [[10.286, 6.906, 11.051], [6.266, 0.474, 14.457], [9.562, 9.841, 6.567], [8.2, 0.651, 12.518], [8.583, 8.67, 5.959], [9.182, 4.2, 10.765], [0.611, 8.166, 11.611], [3.155, 3.699, 8.122], [9.185, 4.072, 5.862], [3.629, 6.751, 10.955], [2.004, 10.114, 10.282], [9.975, 10.433, 10.751], [7.874, 7.561, 9.644], [2.905, 9.26, 7.855], [4.631, 9.561, 9.815], [5.925, 3.216, 10.159], [3.066, 9.228, 9.458], [1.441, 1.63, 7.558], [7.373, 2.01, 6.042], [2.531, 6.176, 7.572], [7.741, 3.559, 6.493], [5.068, 5.57, 7.852], [2.299, 7.861, 5.631], [6.284, 1.317, 8.313], [0.828, 9.774, 11.395], [1.17, 3.12, 9.835], [9.494, 7.496, 9.725], [4.268, 3.918, 12.237], [5.716, 10.087, 12.15], [8.574, 0.166, 7.584], [5.626, 8.982, 10.969], [7.752, 3.458, 8.149], [2.919, 4.602, 12.831], [7.024, 2.465, 9.221], [5.766, 3.522, 11.755], [6.641, 0.716, 12.862], [7.122, 0.737, 7.057], [2.515, 6.272, 5.954], [0.587, 4.054, 7.577], [2.775, 7.735, 10.028], [6.07, 2.172, 12.558], [3.743, 5.452, 10.005], [2.121, 0.061, 5.654], [1.067, 1.28, 5.989], [8.103, 5.291, 11.278], [4.037, 5.784, 5.477], [10.129, 0.573, 5.654], [4.946, 7.572, 11.454], [3.575, 5.255, 8.406], [0.416, 9.106, 7.079], [6.905, 4.62, 12.151], [7.108, 8.424, 6.658], [9.027, 6.426, 12.023], [5.492, 5.781, 6.291], [1.964, 9.177, 6.529], [7.163, 8.676, 10.603], [7.354, 6.073, 10.053], [1.657, 3.068, 8.294], [7.347, 8.009, 8.217], [0.331, 3.884, 11.027], [0.703, 5.572, 10.835], [6.373, 9.893, 6.498], [3.051, 6.195, 12.388], [1.573, 3.793, 12.349], [9.143, 1.203, 11.286], [0.985, 2.749, 5.28], [1.237, 5.369, 5.406], [8.122, 1.743, 10.162], [6.233, 7.219, 6.025], [6.572, 4.59, 5.965], [0.334, 4.105, 5.977], [2.218, 10.387, 18.858], [8.266, 1.087, 16.874], [2.265, 8.36, 22.576], [0.502, 3.427, 24.391], [4.014, 7.246, 22.862], [5.759, 5.84, 22.377], [0.539, 9.963, 20.62], [8.892, 7.937, 18.529], [7.518, 0.62, 24.328], [5.863, 8.859, 20.193], [4.01, 3.431, 24.389], [0.508, 0.618, 24.333], [4.007, 1.996, 22.864], [9.297, 2.426, 18.939], [0.514, 7.244, 22.869], [9.24, 3.814, 20.356], [7.506, 3.43, 24.387], [7.559, 7.523, 20.714], [5.719, 6.239, 14.487], [0.559, 4.765, 20.548], [4.3, 10.077, 20.146], [9.256, 4.579, 23.964], [5.696, 7.323, 18.773], [5.707, 3.496, 20.419], [2.252, 0.583, 22.379], [9.239, 8.999, 20.43], [1.413, 7.237, 14.414], [7.609, 1.155, 19.124], [2.256, 4.578, 23.964], [2.444, 9.1, 20.375], [5.758, 3.111, 22.569], [0.522, 6.294, 19.141], [4.006, 5.87, 24.33], [0.504, 1.993, 22.862], [4.02, 8.679, 24.391], [7.555, 6.358, 18.955], [9.291, 5.301, 18.916], [5.759, 4.58, 23.958], [7.513, 8.679, 24.388], [5.764, 8.363, 22.567], [3.802, 6.447, 18.725], [0.603, 2.311, 20.767], [9.257, 5.839, 22.383], [2.284, 3.686, 20.24], [3.419, 1.193, 13.998], [9.267, 9.832, 23.96], [9.267, 8.361, 22.575], [3.937, 2.387, 20.746], [7.076, 8.281, 16.034], [7.546, 2.368, 20.806], [0.518, 8.676, 24.396], [2.174, 2.481, 18.677], [8.278, 9.524, 17.155], [0.584, 0.998, 19.185], [7.509, 1.995, 22.858], [5.766, 9.828, 23.959], [2.087, 5.068, 18.62], [4.04, 7.629, 20.73], [5.761, 0.587, 22.377], [7.505, 5.872, 24.336], [7.514, 7.246, 22.863], [4.01, 0.62, 24.332], [2.255, 3.107, 22.579], [9.262, 0.586, 22.372], [2.25, 5.835, 22.381], [2.189, 7.647, 18.986], [6.621, 9.932, 18.329], [5.883, 2.261, 18.845], [0.531, 6.461, 16.967], [0.508, 5.868, 24.341], [2.265, 9.829, 23.964], [7.256, 4.769, 20.148], [9.256, 3.114, 22.57], [4.117, 8.998, 14.662], [7.03, 5.608, 17.089], [9.735, 8.97, 15.806], [0.711, 7.92, 15.868], [3.578, 6.175, 16.746], [0.236, 7.474, 20.728], [4.249, 4.773, 19.819], [3.932, 1.149, 18.716], [10.01, 3.824, 16.663], [1.157, 1.856, 13.547], [0.407, 0.935, 17.118], [4.481, 0.194, 14.925], [1.969, 8.869, 16.481], [1.35, 2.634, 15.525], [2.878, 4.756, 14.441], [8.597, 6.205, 14.812], [3.646, 6.842, 14.738], [9.312, 10.352, 18.852], [7.485, 10.102, 20.612], [9.895, 2.113, 16.256], [7.111, 6.544, 15.549], [1.175, 10.425, 12.802], [1.737, 4.472, 16.427], [9.668, 1.775, 14.552], [10.234, 2.331, 11.807], [4.307, 0.638, 16.601]]}, "notes_on_the_results": {"known_limit": "Where our DFT code holds a lanthanide's 4f shell in the core, it uses pslibrary's PAW files with an added f projector. That projector was set by agreement with VASP, so a repeat in VASP isn't wholly independent. "}, "run_times": ["melt and quench of 2 cells with the learned potential PET-MAD, 64 runs (170 atoms): 2,460 to 6,256 s each on 4 vCPUs (AMD EPYC, Intel Xeon).", "r²SCAN relaxation in our DFT code, 127 runs (170 atoms): 142 to 1,276 s each on 16 vCPUs (AMD EPYC, Intel Xeon).", "HSE06 single point in our DFT code, 4 runs (170 atoms): 620 to 1,234 s each on 16 vCPUs (AMD EPYC, Intel Xeon)."]}